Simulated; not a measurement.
{"material": "amorphous In₅₅Zn₃₅W₁₀ oxide", "family": "amorphous oxide semiconductors", "design": {"base": "In", "second": "Zn", "second_percent": 35, "third": "W", "third_percent": 10, "fourth": null, "fourth_percent": 0}, "nominal_atomic_percent": {"In": 22.22, "O": 59.6, "W": 4.04, "Zn": 14.14}, "method": "One cell of this glass, which learned potentials quenched from the melt and DFT then relaxed. One cell's values scatter about the glass's. Springs kept the hot anions from pairing. So fast a quench leaves more disorder than a real glass has, and the composition may really crystallise or unmix. VASP then calculated the cells in r²SCAN+rVV10 at one k-point, without spin. A cell counts as relaxed if no force is over 0.15 eV/Å. A learned potential proposes how the ions follow a strain or a field, and directions in which it slides are pinned. That can leave one cell's modulus a fifth too high. The moduli are Voigt's averages, an upper bound. Neighbours are counted within 1.32 times the cation's usual distance to its three nearest anions, and their means are over the cations. The mean bond length averages each kind of bond's median. The formation energy is from the elements' crystals and molecules, whose runs had their own cutoff and k-meshes, with no correction. The electrons' responses are plain r²SCAN's. ε∞ is from our DFT code, by perturbation theory on a 3×3×3 mesh, with the cells as VASP had relaxed them. The ions' part of κ is VASP's, with Born charges from a finite field at one k-point. The spectrum is VASP's, of independent electrons on a 3×3×3 mesh, with the empty bands raised by HSE06's shift. Tauc's line is fitted where α is 30,000 to 200,000 per cm, and no gap is given where it ends well below the cells' lowest transitions. The index is at 633 nm, from our DFT code's ε∞, with that spectrum's dispersion.", "check_against_measurements": {"summary": "Against measurements on dense films and bulk glasses of oxides and oxynitrides, this method's mean error, and its root-mean-square error in a change, were: density 1% low and 5% (45 cases); Young's modulus 18% low and 21% (29 cases); index 1% high and 3% (34 cases); dielectric constant κ 3% low and 37% (76 cases); Tauc gap 13% low and 23% (31 cases, and 1 with no value). Over amorphous materials of all sorts, they were 1% high and 2% for 50 bond lengths, and 1% high and 13% for 53 coordination numbers. No formation energy or thermal conductivity was compared. Those cases had ε∞ from VASP's finite field at one k-point, so the index and κ with our DFT code's ε∞ haven't been compared with measurements.", "properties": {"density": {"bar": "met", "least_change_taken_as_resolved": "12%"}, "Young's modulus": {"bar": "missed, with an error in a change of 21% (23% among films), against a bar of 11% and 64% for predicting no change", "least_change_taken_as_resolved": "26%"}, "refractive index": {"bar": "missed, with an error in a change of 4.1% among films, against a bar of 3.5% and 19% for predicting no change", "least_change_taken_as_resolved": "7%"}, "dielectric constant κ": {"bar": "missed, with an error in a change of 37% (45% among films), against a bar of 15% and 90% for predicting no change", "least_change_taken_as_resolved": "57%"}, "mean bond length": {"bar": "missed, with an error in a change of 2.7% among films, against a bar of 2% and 22% for predicting no change", "least_change_taken_as_resolved": "4%"}, "mean coordination number": {"bar": "missed, with an error in a change of 13% (15% among films), against a bar of 10% and 69% for predicting no change", "least_change_taken_as_resolved": "17%"}}}, "atoms_in_the_cell": {"In": 22, "O": 59, "W": 4, "Zn": 14}, "density_g_per_cm3": 6.6, "youngs_modulus_gpa": 103.116, "mean_coordination": 5.225, "mean_bond_length_angstrom": 2.087, "formation_energy_ev_per_atom": -1.793, "static_dielectric_constant": 13.983, "refractive_index": 2.161, "tauc_gap_ev": 2.562, "bulk_modulus_gpa": 94.258, "shear_modulus_gpa": 39.128, "electronic_dielectric_constant": 4.403, "hse06_gap_between_levels_at_gamma_ev": 2.349, "failures": [], "structure_from_the_learned_potential": {"cubic_cell_side_angstrom": 10.925, "positions_angstrom": {"In": [[9.288, 10.921, 8.171], [7.797, 2.18, 4.56], [3.881, 9.625, 0.269], [2.956, 1.393, 3.038], [5.299, 4.321, 4.142], [1.941, 4.368, 5.309], [5.923, 7.352, 2.006], [10.115, 3.98, 6.882], [9.103, 7.388, 8.992], [4.167, 1.961, 9.831], [8.42, 4.805, 1.934], [5.931, 1.869, 1.892], [7.038, 10.06, 5.201], [6.829, 10.337, 10.164], [1.496, 0.001, 8.718], [6.821, 2.066, 7.39], [4.217, 1.295, 5.961], [4.339, 4.335, 7.699], [4.912, 7.126, 5.609], [4.092, 4.605, 0.907], [2.483, 9.489, 5.527], [1.709, 7.413, 10.293]], "O": [[5.801, 0.04, 6.631], [0.842, 8.183, 5.688], [0.109, 0.323, 7.075], [10.592, 7.667, 10.391], [3.897, 5.032, 5.704], [6.441, 5.819, 5.226], [0.96, 10.665, 4.551], [0.221, 3.13, 5.319], [6.458, 4.12, 8.166], [1.906, 5.44, 3.416], [5.006, 6.35, 8.029], [4.574, 5.836, 2.708], [1.21, 3.649, 0.231], [4.319, 0.284, 1.68], [2.311, 6.12, 1.008], [4.678, 2.228, 7.838], [7.754, 1.221, 9.075], [6.082, 8.781, 8.625], [8.273, 4.056, 0.042], [10.772, 3.254, 8.721], [7.061, 3.501, 2.974], [9.762, 1.765, 1.078], [7.914, 6.803, 2.127], [2.86, 10.915, 7.154], [2.684, 2.333, 4.955], [9.156, 5.886, 7.321], [1.95, 9.546, 10.368], [5.928, 8.665, 0.287], [3.78, 7.717, 9.935], [9.639, 6.783, 4.504], [6.659, 0.542, 3.537], [9.451, 1.208, 3.783], [3.963, 8.55, 6.677], [4.762, 10.865, 9.684], [2.244, 3.701, 7.583], [1.232, 5.658, 9.218], [7.313, 6.59, 9.513], [5.506, 5.95, 0.081], [5.912, 8.553, 3.973], [8.828, 9.315, 4.573], [3.847, 8.257, 1.927], [9.62, 8.387, 7.208], [3.168, 7.587, 4.425], [8.335, 0.566, 6.302], [10.669, 0.188, 9.857], [10.281, 4.328, 2.625], [3.736, 10.815, 4.374], [5.812, 2.636, 5.385], [8.603, 9.434, 9.562], [4.196, 3.088, 2.583], [8.248, 3.367, 6.265], [0.554, 5.655, 6.374], [1.245, 8.21, 2.59], [5.466, 3.006, 0.15], [3.463, 4.128, 9.778], [7.29, 0.694, 0.816], [2.086, 1.761, 9.738], [9.787, 9.6, 1.886], [1.175, 1.098, 2.105]], "W": [[2.6, 7.097, 2.796], [1.463, 3.896, 9.302], [10.396, 7.138, 6.045], [5.546, 7.273, 9.484]], "Zn": [[8.722, 0.323, 2.121], [9.982, 10.723, 5.207], [10.174, 9.52, 10.903], [0.512, 10.205, 2.724], [0.562, 1.559, 0.23], [4.611, 9.949, 7.824], [8.958, 8.123, 3.078], [8.435, 2.164, 10.694], [1.038, 1.425, 5.716], [7.373, 5.154, 6.749], [0.869, 4.878, 1.697], [6.752, 4.57, 10.024], [5.055, 10.086, 3.164], [10.561, 2.43, 2.784]]}}, "structure_relaxed_by_dft": {"cubic_cell_side_angstrom": 10.881, "positions_angstrom": {"In": [[9.266, 10.765, 8.117], [7.796, 2.156, 4.55], [3.875, 9.593, 0.272], [2.924, 1.377, 3.055], [5.255, 4.299, 4.124], [1.906, 4.413, 5.299], [5.91, 7.31, 1.981], [10.048, 4.09, 6.832], [9.123, 7.335, 8.993], [4.133, 1.954, 9.793], [8.397, 4.776, 1.947], [5.895, 1.868, 1.88], [7.06, 9.961, 5.211], [6.8, 10.304, 10.101], [1.482, 10.872, 8.672], [6.812, 2.054, 7.37], [4.204, 1.289, 5.944], [4.311, 4.322, 7.678], [4.87, 7.097, 5.624], [4.051, 4.599, 0.889], [2.45, 9.468, 5.497], [1.709, 7.393, 10.248]], "O": [[5.787, 0.009, 6.604], [0.746, 8.216, 5.389], [0.118, 0.333, 7.029], [10.559, 7.61, 10.454], [3.871, 5.037, 5.692], [6.396, 5.808, 5.18], [1.003, 10.703, 4.504], [0.198, 3.187, 5.307], [6.439, 4.092, 8.141], [1.884, 5.444, 3.407], [5.022, 6.327, 7.969], [4.535, 5.828, 2.704], [1.184, 3.641, 0.228], [4.307, 0.3, 1.682], [2.335, 6.096, 0.998], [4.661, 2.221, 7.806], [7.753, 1.173, 9.019], [6.087, 8.754, 8.569], [8.267, 4.032, 0.047], [10.667, 3.285, 8.669], [7.032, 3.466, 2.963], [9.707, 1.687, 1.069], [7.889, 6.771, 2.085], [2.849, 0.009, 7.116], [2.679, 2.365, 4.943], [9.045, 5.973, 7.25], [1.964, 9.524, 10.301], [5.918, 8.638, 0.274], [3.778, 7.673, 9.889], [9.501, 6.578, 4.458], [6.732, 0.467, 3.507], [9.443, 1.164, 3.785], [3.858, 8.478, 6.699], [4.733, 10.825, 9.637], [2.201, 3.708, 7.529], [1.197, 5.654, 9.167], [7.309, 6.562, 9.5], [5.489, 5.933, 0.094], [5.943, 8.508, 3.981], [8.91, 9.051, 4.812], [3.875, 8.255, 1.934], [9.777, 8.442, 7.311], [3.158, 7.588, 4.405], [8.315, 0.532, 6.265], [10.616, 0.138, 9.815], [10.248, 4.266, 2.623], [3.752, 10.766, 4.361], [5.794, 2.603, 5.337], [8.559, 9.35, 9.573], [4.165, 3.078, 2.572], [8.214, 3.359, 6.24], [0.523, 5.793, 6.332], [1.264, 8.213, 2.494], [5.44, 3.013, 0.14], [3.426, 4.124, 9.725], [7.228, 0.702, 0.793], [2.048, 1.778, 9.655], [9.687, 9.533, 1.967], [1.186, 1.075, 2.051]], "W": [[2.607, 7.085, 2.773], [1.417, 3.884, 9.252], [10.268, 7.225, 5.926], [5.554, 7.246, 9.444]], "Zn": [[8.612, 0.302, 2.14], [9.988, 10.653, 5.196], [10.088, 9.472, 0.048], [0.505, 10.156, 2.708], [0.551, 1.535, 0.202], [4.576, 9.893, 7.797], [8.935, 8.033, 3.117], [8.414, 2.139, 10.63], [1.022, 1.491, 5.72], [7.307, 5.153, 6.716], [0.865, 4.87, 1.7], [6.733, 4.545, 9.999], [5.065, 10.032, 3.152], [10.536, 2.372, 2.742]]}}, "run_times": ["r²SCAN response to a field in our DFT code, 4 runs (99 atoms): 30 to 35 s each on one H100."]}